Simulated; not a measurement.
{"formula": "PtAu2", "space_group": "P-3m1", "property": "optical response and colour of a metal", "method": {"name": "r²SCAN", "program": "dft", "known_error": "In our tests on 21 metals, its reflectance near 633 nm missed the measured one by 4 percentage points in the median, but by 19 to 28 in copper, TiN and AuAl₂, and in an earlier test by 38 in VN."}, "notes": ["The spectrum is that of independent particles, without local fields or spin–orbit coupling. The free electrons' damping isn't calculated, but taken as 0.1 eV. The transitions between bands are smeared by 0.1 eV, and their lifetimes, which would smooth peaks and dips, are left out.", "A reflectance is a flat surface's at normal incidence, and the colour is that of its mirror reflection in daylight. They and ε are means over polarisations. The film is free-standing and has that mean ε, and the sunlight is AM1.5G. The sphere is far smaller than the wavelength, and a value for a range is a mean over photon energy.", "r²SCAN puts the filled d bands of Au too high, so any transitions from them begin too low, in a true metal by some tenths of an eV.", "The lowest plasmon is taken as the first energy at which ε₁ rises through zero with an ε₂ under 2, or under 5 if that zero is sharp."], "structure": {"cell": {"a": 2.855, "c": 7.082}, "sites": [["Pt", "1a", 0, 0, 0], ["Au", "2d", "1/3", "2/3", 0.3303]], "relaxed_in": "r²SCAN", "starting_structure": "a calculated one from the Alexandria database"}, "values": {"unscreened_plasma_energy_of_free_electrons_eV": 7.09, "least_unscreened_plasma_energy_over_polarisations_eV": 6.74, "polarisation_of_plasmon_and_onset": "none, as they are those of the mean ε", "lowest_plasmon_eV": null, "interband_onset_eV": null, "reflectance_percent": {"450 nm": 57, "550 nm": 63, "633 nm": 67, "650 nm": 68}, "permittivity_at_633_nm": {"ε1": -12, "ε2": 16}, "interband_ε2": {"0.5 eV": 65, "0.75 eV": 37, "1 eV": 22, "1.25 eV": 20, "1.5 eV": 21, "2 eV": 15, "3 eV": 9.2, "5 eV": 5.5}, "plasmonic_quality_−ε1/ε2_at_633_nm": 0.7, "colour_CIELAB": {"L*": 84, "a*": 1, "b*": 6, "C*": 6}, "sunlight_absorbed_by_an_opaque_piece_percent": 29, "daylight_through_a_10_nm_film_percent": 28, "width_of_hyperbolic_range_eV": 0.0, "absorption_of_a_small_sphere_in_water_um2_per_um3": {"400 to 700 nm": 21, "700 to 1350 nm": 4.1}, "mean_interband_ε2_from_800_to_2500_nm": 30}, "ground_state": {"method": "r²SCAN", "program": "dft", "energy_above_hull_meV_per_atom": 12, "magnetic_order": "none"}, "notes_on_the_results": {"notes": ["The free electrons' plasma energy is 7.09 eV (7.3 across c and 6.7 along c). The mean ε₁ first rises through zero at 5.27 eV, but with an ε₂ of 5.1 that is too damped to count as a plasmon. The mean ε has no plasmon up to 24 eV.", "The mean ε₂ of the transitions between bands is already over 1 at 0.3 eV, the lowest energy that is looked at, so no onset is given.", "The absorption of a small sphere of it in water has no strong, clear peak between 0.5 and 5 eV, but rises to 73 μm² per μm³ by 5 eV. The sphere's plasmon needs ε₁ near −3.5 and a small ε₂.", "From 5.01 eV to 5.43 eV, ε₁ is negative for one polarisation and positive for another. But to count as hyperbolic it has to be larger in size than ε₂ in both, and no such range is 0.05 eV wide. Within that stretch it comes nearest at 5.21 eV, where ε is −0.32 + 5.3i across c and 0.30 + 5.1i along c."]}, "run_times": {"this_property": ["r²SCAN single point with independent-particle optics (3 atoms, 1,125 k-points, 51 bands, k·p interpolation between the k-points): 37 s on 4 vCPUs (AMD EPYC)."]}}